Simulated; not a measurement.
{"formula": "CsLiTlSb", "space_group": "R3m", "property": "Mössbauer parameters", "of": {"nucleus": "121Sb"}, "method": {"name": "r²SCAN+rVV10", "program": "dft", "known_error": "In our tests its isomer shifts missed 16 measured ones by 0.5 mm/s on average, and its quadrupole couplings missed 83 measured ones of various elements, three of them Sb's, by 10% in the median."}, "notes": ["The parameters are for atoms at rest. Velocities are for the γ ray of 37.13 keV. The coupling is eQVzz, for the ground level's tabulated quadrupole moment Q of −543 mb (Stone, IAEA, INDC(NDS)-0833, 2021).", "The isomer shift is against InSb, from the density at the nucleus by a straight line that is fitted to the measured shifts of 16 sites. In our tests that line put InSb itself at +0.47 mm/s, and not at zero. How well it ranks similar crystals hasn't been tested.", "Spin–orbit coupling is left out, which can move the gradients at and beside Tl and Sb. In our tests it moved some heavy elements' by next to nothing, and Bi's in Bi₂Se₃ by over half.", "The remaining notes are on the crystal's structure and ground state.", "Without spin–orbit coupling, a narrow gap in r²SCAN+rVV10 of a compound of Sb, Te, Hg or Tl can be too wide as well as too narrow.", "With spin–orbit coupling a gap in r²SCAN+rVV10 is usually too narrow, so it needn't be nearer the real one than the gap without."], "structure": {"cell": {"a": 4.787, "c": 21.315}, "sites": [["Cs", "3a", 0, 0, 0], ["Li", "3a", 0, 0, 0.1969], ["Tl", "3a", 0, 0, 0.79], ["Sb", "3a", 0, 0, 0.5346]], "relaxed_in": "r²SCAN+rVV10", "starting_structure": "a calculated one from the Alexandria database"}, "values": {"sites": {"Sb": {"isomer_shift_mm_per_s": 0.42, "quadrupole_coupling_mm_per_s": -1.61, "Vzz_1e21_V_per_m2": 3.67, "asymmetry": 0, "Vzz_axis": "along c"}}}, "ground_state": {"method": "r²SCAN+rVV10", "program": "dft", "energy_above_hull_meV_per_atom": 15, "magnetic_order": "none"}, "notes_on_the_results": {"notes": ["By Löwdin's projections, Sb's valence shell holds 1.59 s and 3.94 p electrons, of which the p orbital along the axis of Vzz holds 1.29 electrons, and the two across it 1.33 each on average. These counts move charge from anions to cations, so they compare only between sites with like neighbours, and to about 0.03 electron. In our tests an imbalance of under 0.2 electron followed the gradient poorly. In a few test crystals an s electron was worth about −19 mm/s of shift, and a p electron +1."]}, "run_times": {"this_property": ["r²SCAN+rVV10 single point with electric field gradients (4 atoms, 256 k-points): 20 s on 4 vCPUs (Intel Xeon).", "r²SCAN+rVV10 single point (4 atoms, 256 k-points): 14 s on 4 vCPUs (Intel Xeon).", "Together these used 2.3 vCPU-minutes."]}}